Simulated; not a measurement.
{"formula": "Sr2ZrSnO6", "space_group": "P2_1/c", "property": "spin–orbit splittings at the band edges", "method": {"name": "r²SCAN with spin–orbit coupling", "program": "dft", "known_error": "In our tests on 11 semiconductors with no atom heavier than tellurium, r²SCAN's split-off energies were typically 5% under the measured ones (in Carrier and Wei, arXiv:cond-mat/0403409), while its gaps are usually too narrow, and its spin splittings have had only one test against measurement (Sakano et al., arXiv:1205.3005)."}, "notes": ["The bands, and so the gap, were made self-consistent with spin–orbit coupling, with no atom moved.", "The crystal has an inversion, which with time reversal keeps every level twofold, so no band's spins are split.", "Coordinates of k are in the reciprocal axes of the conventional cell.", "The remaining notes are on the crystal's structure and ground state.", "The gap in r²SCAN is typically 20 to 30% too narrow, by our tests."], "structure": {"cell": {"a": 5.761, "b": 5.783, "c": 9.977, "beta": 125.22}, "sites": [["Sr", "4e", 0.2561, 0.026, 0.7504], ["Zr", "2a", 0, 0, 0], ["Sn", "2d", 0.5, 0, 0.5], ["O", "4e", 0.1842, 0.014, 0.2517], ["O", "4e", 0.256, 0.7172, 0.0357], ["O", "4e", 0.3188, 0.22, 0.0352]], "relaxed_in": "r²SCAN", "starting_structure": "a calculated one from the Alexandria database"}, "values": {"r²SCAN_gap_without_the_coupling_eV": 4.86, "r²SCAN_gap_with_the_coupling_eV": 4.87, "valence_top_at": "near k = (0.33, 0.29, −0.33)", "conduction_bottom_at": "Γ", "valence_spin_splitting_meV": 0, "valence_spin_splitting_coefficient_α_eV_Å": 0, "conduction_spin_splitting_meV": 0, "conduction_spin_splitting_coefficient_α_eV_Å": 0}, "ground_state": {"method": "r²SCAN", "program": "dft", "energy_above_hull_meV_per_atom": 0, "magnetic_order": "none"}, "notes_on_the_results": {"notes": ["Without the coupling, neither edge is a threefold level that lies clear of the other bands, so no split-off energy is given."]}, "run_times": {"this_property": ["r²SCAN+SOC single point with band energies (20 atoms, 36 k-points, with a search for the band edges over many further k-points): 16 s on 16 vCPUs (AMD EPYC)."]}}